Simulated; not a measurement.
{"formula": "Y2Ge", "space_group": "P-62m", "property": "magnetic ground state among collinear orders", "method": {"name": "r²SCAN", "program": "dft", "known_error": "On metals with no moment on V to Ni or in an f shell in our tests, it told rightly whether a magnet has a net moment or is an antiferromagnet in 4 of 7, gave moments to 7 of 18 that have no magnetic order, and made weak magnets' moments several times too large. Its competing phases and elements may have used one too. Put on one zero, their energies agreed within 0.13 meV per atom in nine of ten, but about one magnetic run in fifty ended in another state."}, "notes": ["The moments are spins alone, and a site's is that within a sphere whose radius is about 0.4 of its atom's shortest bond.", "A label such as Y1 counts that element's sites, in the structure's order.", "The polarisation is averaged over about 0.1 eV.", "r²SCAN can give a metal moments that are too large, or that the real one lacks, and can choose the wrong order."], "caution": "Some of these results are doubtful; see the notes after them.", "values": {"magnetic_order": "ferromagnetic", "kind_of_order_is_decided_in_this_method": true, "net_moment_μB_per_formula_unit": 1.98, "magnetisation_T": 0.3, "site_moments_μB": {"Y1": 0.49, "Y2": 0.39, "Ge1": -0.07, "Ge2": -0.06}, "spin_polarisation_at_fermi_level_percent": 80, "list_of_orders": [{"order": "parallel spins", "energy_meV_per_magnetic_atom": 0}, {"order": "parallel spins (0.2 to 0.5 μB on only 5/6 of the Y)", "energy_meV_per_magnetic_atom": 34}, {"order": "spins opposed in 2/3 of the Y1–Y2 pairs at 3.41 Å, 2/3 of the Y1–Y1 pairs at 4.16 Å, none at 4.27 Å and none of the Y2–Y2 pairs at 4.27 Å (0.3 μB on Y)", "energy_meV_per_magnetic_atom": 38}]}, "structure": {"cell": {"a": 7.931, "c": 4.27}, "sites": [["Y", "3f", 0.4097, 0, 0], ["Y", "3g", 0.7452, 0, 0.5], ["Ge", "1a", 0, 0, 0], ["Ge", "2d", "1/3", "2/3", 0.5]], "relaxed_in": "r²SCAN", "starting_structure": "a calculated one from the Open Quantum Materials Database"}, "ground_state": {"method": "r²SCAN", "program": "dft", "energy_above_hull_meV_per_atom": 38}, "notes_on_the_results": {"notes": ["By their coarse meshes of k-points, the list's energies can be several meV off.", "This is the lowest state found from ten collinear starts. The list's distances and energies, per Y, are from rougher runs with fewer k-points, on the structure relaxed from parallel spins. With the two compared states relaxed and with the full k-points, the best other state lies 36 meV per Y higher. The list leaves out further states, from +56 up."]}}